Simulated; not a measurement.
{"formula": "Co2Ni5Pt2", "space_group": "C2/m", "property": "orbital make-up of the electronic states", "method": {"name": "r²SCAN, with Löwdin's projections of the states", "program": "our DFT code", "known_error": "In our tests on 61 crystals, our DFT code and VASP agreed within 0.05 eV on a centre and 1 point on a share nine times in ten, but another choice of orbitals often changes a share by 10 to 60% of itself, and typically moves a centre by 0.1 eV, or by 0.3 for an early metal's d and 0.7 for a metal's p."}, "notes": ["Our DFT code projects the states on free atoms' orbitals, made orthogonal by Löwdin's method, and our own script averages over energy, so counts and shares are approximate.", "A shell's centre is the mean energy of the middle 80% of its filled states, over all its element's atoms, and its marks are the means around their 10% and 90% points. Its count includes its share of the bonds, so a formally empty shell has one too.", "Energies are from the Fermi level, and states are counted down to −12 eV. A shell may have gaps between its marks, so its centre is a mean and needn't be a level. Weight in a distant band can pull a mark far out, and the centre too.", "Densities of states are of both spins, and are converged to about 5%, except beside narrow peaks and in dips. Those at the Fermi level are averaged over about 0.1 eV, so beside a steep edge they take in its tail.", "The rest of the states lies in shells that aren't named, such as most elements' outer s, or in no orbital, as between the atoms. Most metals' empty p shells aren't projected on, so their neighbours' counts and shares take in part of that weight.", "These states are calculated without spin–orbit coupling, which would split Pt 5d.", "The remaining notes are on the crystal's structure and ground state.", "r²SCAN puts the magnetic metals Cr, Fe and Co too low in energy beside many of their compounds, so one that has been made can seem unstable, most of all where that element is among its competing phases.", "r²SCAN can give a metal moments that are too large, or that the real one lacks, and can choose the wrong order."], "values": {"filled_shells": {"Co 3d": {"electrons_per_atom": 7.7, "centre_eV": -2.87, "lower_mark_eV": -5.2, "upper_mark_eV": -0.8}, "Ni 3d": {"electrons_per_atom": 8.8, "centre_eV": -2.27, "lower_mark_eV": -4.4, "upper_mark_eV": -0.8}, "Pt 5d": {"electrons_per_atom": 9.0, "centre_eV": -4.05, "lower_mark_eV": -6.1, "upper_mark_eV": -1.1}}, "states_at_the_fermi_level_per_eV_per_atom": 0.94, "mean_states_per_eV_per_atom_in_ranges_from_the_fermi_level": {"−1.5 to 0 eV": 1.49, "−0.3 to 0 eV": 0.9, "0 to 0.3 eV": 0.99, "0 to 1.5 eV": 0.8}, "shares_at_the_fermi_level_percent": {"Ni 3d": 58, "Co 3d": 24, "Pt 5d": 9, "the rest": 9}, "states_at_the_fermi_level_per_eV_per_atom_of_its_element": {"Co 3d": 1.01, "Ni 3d": 0.99, "Pt 5d": 0.4}}, "structure": {"cell": {"a": 10.785, "b": 3.631, "c": 5.723, "beta": 108.55}, "sites": [["Co", "4i", 0.1166, 0, 0.6753], ["Ni", "2a", 0, 0, 0], ["Ni", "4i", 0.2259, 0, 0.3313], ["Ni", "4i", 0.328, 0, -0.0006], ["Pt", "4i", 0.4433, 0, 0.6728]], "relaxed_in": "r²SCAN", "starting_structure": "a calculated one from the Alexandria database"}, "ground_state": {"method": "r²SCAN", "program": "our DFT code", "energy_above_hull_meV_per_atom": 33, "magnetic_order": "ferromagnetic"}, "notes_on_the_results": {"notes": ["Within 1.5 eV of the Fermi level the density of states, per eV and atom and averaged over about 0.1 eV, is highest (2.52) at the lower end of that range. Within 1.5 eV of the Fermi level it is lowest (0.31) at the upper end of that range."]}, "run_times": {"this_property": ["Our DFT code, r²SCAN single point with density of states (9 atoms, 700 k-points, 4,332-point k-mesh for the density of states, spin-polarised): 2.5 min on 16 vCPUs (AMD EPYC)."]}}